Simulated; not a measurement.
{"formula": "TaSi2", "space_group": "P6_422", "property": "electron–phonon coupling and superconductivity", "method": {"name": "Harmonic phonons and their coupling to the electrons by linear response in PBEsol, with spin–orbit coupling, and then the isotropic Eliashberg equations, with an assumed μ* of 0.13, the conventional value (arXiv:cond-mat/9604124), which we take at the phonons' root mean square energy", "program": "dft", "known_error": "In our tests on 11 heavy superconductors it gave 0.4 to 3.4 times the measured transition temperatures, and typically 0.8 times."}, "notes": ["The mesh of phonons stands for a supercell 13 Å wide. The electrons' smearing of 0.4 eV, with which the phonons were calculated, can hide a weak charge-density wave.", "Our own script gets the gap at 0 K, which is Δ and not 2Δ, from the isotropic transition by Mitrović's fit, the coherence length from that gap, and the penetration depth from λ and the plasma energy, as means over directions for a crystal without defects.", "It's in PBEsol since the DFT code's linear response in r²SCAN doesn't take spin–orbit coupling."], "caution": "Some of these results are doubtful; see the notes after them.", "structure": {"cell": {"a": 4.779, "c": 6.555}, "sites": [["Ta", "3c", 0.5, 0, 0], ["Si", "6i", 0.1583, 0.3166, 0]], "relaxed_in": "r²SCAN", "starting_structure": "a measured one from the Crystallography Open Database"}, "values": {"electron_phonon_coupling_lambda": 0.4, "lambda_by_the_element_that_moves": {"Ta": 0.21, "Si": 0.19}, "three_lowest_branches_share_of_lambda_percent": 30, "most_strongly_coupled_share_of_the_zone_that_gives_half_of_lambda_percent": 40, "superconducting_temperature_K": 0.44, "superconducting_temperature_at_other_mu_star_K": {"0.10": 1.0, "0.16": 0.14}, "superconducting_temperature_anisotropic_K": 0.46, "superconducting_temperature_by_mcmillans_formula_K": 0.52, "superconducting_temperature_by_allen_and_dynes_formula_K": 0.52, "superconducting_gap_meV": 0.067, "london_penetration_depth_nm": 67, "coherence_length_nm": 970, "sommerfeld_coefficient_with_phonon_enhancement_mJ_per_K2_per_mol_of_formula_units": 3.5, "states_of_both_spins_at_fermi_level_per_eV_per_atom": 0.36, "plasma_energy_eV": 3.5, "root_mean_square_fermi_speed_1e6_m_per_s": 0.43, "coupling_weighted_logarithmic_mean_phonon_energy_meV": 24, "coupling_weighted_root_mean_square_phonon_energy_meV": 29, "lambda_times_mean_square_phonon_energy_meV2": 350, "phonon_energy_below_which_half_of_lambda_lies_meV": 20, "highest_phonon_energy_meV": 51}, "measured": ["The measured superconducting critical temperature is 0.35 K, on a single crystal (quoted by Roelofs et al., arXiv:2610.05210, 2026).", "Measured: Sommerfeld coefficient 1.07 mJ/(K²·mol of atoms) (low-temperature specific heat).", "Measured: plasma energy 2.6 eV (Drude fit to optical constants).", "Measured: plasma energy 2.7 eV (optical).", "Measured: superconducting temperature 0.353 K."], "ground_state": {"method": "r²SCAN", "program": "dft", "energy_above_hull_meV_per_atom": 0, "magnetic_order": "none"}, "notes_on_the_results": {"notes": ["The values aren't for the structure given, but for the one to which it relaxes again in PBEsol without spin–orbit coupling, where its volume is 0.7% smaller.", "The density of states is averaged over much less than 0.1 eV, and a mean over that range differs from it.", "The anisotropic transition temperature is from equations that let the gap vary over the Fermi surface, and follow the density of states away from the Fermi level. At a quarter of that temperature, the middle 90% of the states at the Fermi level have gaps of 0.057 to 0.077 meV, a spread of 30% of their mean. With a transition under 1 K, that spread is unsure, and isn't among the values.", "With an eighth of the points on the mesh for the Fermi surface, λ comes out 5% higher, and the transition 0.2 K higher. That is usually mostly the coarser mesh's own error, and no error bar. The full mesh's density of states is within 3% of the converged one. The phonons' own mesh wasn't refined. The phonons were calculated directly at only some of the wavevectors that would double the primitive cell, so an instability there could be missed. They are only interpolated at q = (0.5, 0, 0) and q = (0.5, 0, 0.5) in the reciprocal axes of the cell that is given."]}, "run_times": {"this_property": ["PBEsol single point, 2 runs (9 atoms): 6 s (100 k-points) and 11 s (968 k-points) on 4 vCPUs (AMD EPYC).", "PBEsol relaxation (9 atoms, 384 k-points, 6 steps): 10 s on 4 vCPUs (AMD EPYC).", "PBEsol+SOC DFPT electron–phonon coupling with its ground state, Boltzmann resistivity and Eliashberg equations (9 atoms, 486 k-points, 18-point q-mesh, 9,216-point fine k- and q-mesh): 88 min on 60 vCPUs (AMD EPYC).", "Together these used 88 vCPU-hours."]}}